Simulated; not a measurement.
{"formula": "Ba2CaPdO6", "space_group": "Fm-3m", "property": "electric field gradients and quadrupole couplings", "method": {"name": "r²SCAN", "program": "dft", "known_error": "In our tests on 74 crystals, none a known magnet or with a U, 83 quadrupole couplings lay typically 10% from the measured ones, but small ones can be far off, and in four salts with nearly degenerate d orbitals Fe's Mössbauer splittings were mostly 1.6 to 3 times too large."}, "notes": ["The gradients are for atoms at rest. Vzz is the tensor's principal value of largest size. A coupling is the size of eQVzz/h, for the isotope's tabulated quadrupole moment Q (Stone, IAEA, INDC(NDS)-0833, 2021).", "The gradients are those of the magnetic state, whose order, uneven filling of the orbitals or slight distortion can give a site a gradient or an asymmetry that the structure's symmetry forbids. Where it makes a site's atoms differ, the largest is given. An NQR line leaves out the hyperfine field of that order, which would split it.", "The remaining notes are on the crystal's structure and ground state.", "Without a U, r²SCAN can turn an insulating oxide or halide with moments into a metal.", "r²SCAN can give a metal moments that are too large, or that the real one lacks, and can choose the wrong order."], "values": {"sites": {"Ba": {"Vzz_1e21_V_per_m2": 0.0}, "Ca": {"Vzz_1e21_V_per_m2": 0.0}, "Pd": {"Vzz_1e21_V_per_m2": 0.0}, "O": {"Vzz_1e21_V_per_m2": 8.79, "asymmetry": 0.0, "Vzz_axis": "along ⟨100⟩ (towards a neighbouring Pd)", "isotope": "17O", "quadrupole_coupling_size_MHz": 5.44, "highest_NQR_line_MHz": 1.63}}}, "structure": {"cell": {"a": 8.362}, "sites": [["Ba", "8c", 0.25, 0.25, 0.25], ["Ca", "4a", 0, 0, 0], ["Pd", "4b", 0.5, 0.5, 0.5], ["O", "24e", 0.2674, 0, 0]], "relaxed_in": "r²SCAN", "starting_structure": "a calculated one from the Alexandria database"}, "ground_state": {"method": "r²SCAN", "program": "dft", "energy_above_hull_meV_per_atom": 91, "magnetic_order": "ferromagnetic"}, "notes_on_the_results": {"notes": ["Among the atoms of O, Vzz lies along 3 different directions.", "By Löwdin's projections, O's p orbital along the axis of Vzz holds 1.48 electrons, and the two across it 1.69 each on average. These counts move charge from anions to cations, so they compare only between sites with like neighbours, and to about 0.03 electron. In our tests such counts followed large changes of a gradient, but not always those of about 10%."]}, "run_times": {"this_property": ["r²SCAN single point with electric field gradients, 2 runs (10 atoms, spin-polarised): 9 s (11×11×11 k-mesh) and 33 s (14×14×14 k-mesh) on 16 vCPUs (Intel Xeon).", "r²SCAN single point (10 atoms, 9×9×9 k-mesh, spin-polarised): 28 s on 4 vCPUs (Intel Xeon).", "Together these used 13 vCPU-minutes."]}}